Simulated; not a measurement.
{"material": "amorphous Ge₀.₈B₀.₂O₁.₉ on GaN", "family": "amorphous insulators on GaN and silicon carbide", "design": {"channel": "GaN", "host": "Ge", "guest": "B", "share": 0.2, "nitrogen": 0}, "what": "one periodic stack of amorphous Ge₀.₈B₀.₂O₁.₉ and GaN(0001), with two interfaces", "formula": "Ga120B8Ge32H18N120O85", "method": "Quenched from the melt with the learned potential PET-MAD, and partly relaxed in r²SCAN with the channel's inner planes held. The barriers use this stack's line-up, HSE06 edges for the channel, and dielectric-dependent PBE0 edges for the vibrating glass. The channel is two mirrored halves, whose backs are capped with hydrogen and face each other across a gap.", "check_against_measurements": {"summary": "Barriers for holes were compared with 18 photoemission values from three groups, mostly of simple oxides on GaN. A change of insulator within one group's values was 0.63 eV off, against 1.03 eV for predicting no change, but among the metal oxides alone it was hardly better than predicting no change. Barriers for electrons failed the same check (1.6 eV off, no better than no change), and oxynitrides, the interface's own dipole and the other properties are unchecked.", "properties": {"barrier for holes": {"bar": "missed, with an error in a change of 0.63 eV, where 0.5 was allowed and predicting no change gives 1.03", "least_change_taken_as_resolved": "0.65 eV"}}, "failed": {"barrier for electrons": "an error in a change of 1.63 eV, against a bar of 0.50 and 1.60 for predicting no change"}}, "known_limit": "Against 12 measured cases on GaN and SiC, ten of this method's conduction edges were within about 0.8 eV, as often high as low. MgO's was about 3 eV too low, and that of an oxide of Al and Ti 1.5 eV too high. So a change in the barrier for electrons between insulators was no better than predicting none.", "caveats": ["By our own rule, a cell is partly crystallised if its cations' strongest Bragg peak is over half a perfect crystal's. Glassy ones have 0.15 to 0.4 of it, and some lie between.", "The hybrid's gaps of these glasses can miss those of real films by about 2 eV either way. Silica's is 9.9 eV against a measured 8.9 (Afanas'ev and Stesmans, 2000), and MgO's barriers on GaN are 2.3 eV for holes and 0.1 for electrons, against a measured 1.2 and 2.8 (Supardan and colleagues, 2019)."], "quench_ps": 14.4, "partly_crystallised": false, "strongest_bragg_peak_of_the_cations": 0.197, "barriers_ev": {"electrons": 0.826, "holes": 3.348}, "r2scan_gap_at_one_k_point_ev": 2.417, "largest_force_left_ev_angstrom": 0.17, "structure_from_learned_potential": {"lattice_angstrom": [[9.567, 5.524, 0.0], [-9.567, 5.524, 0.0], [0.0, 0.0, 47.986]], "sites_fractional": [["Ga", 0.0041, 0.5011, 0.5858], ["Ga", 0.1581, 0.8263, 0.586], ["Ga", 0.0055, 0.0046, 0.5854], ["Ga", 0.1699, 0.3356, 0.5835], ["Ga", 0.3324, 0.6684, 0.5834], ["Ga", 0.3382, 0.1729, 0.583], ["Ga", 0.499, 0.5006, 0.5805], ["Ga", 0.6678, 0.8287, 0.5838], ["Ga", 0.5073, 0.0006, 0.585], ["Ga", 0.6721, 0.3349, 0.5849], ["Ga", 0.8384, 0.6673, 0.5864], ["Ga", 0.8368, 0.1683, 0.5863], ["N", 0.1662, 0.6676, 0.5707], ["N", 0.3329, 0.9981, 0.5742], ["N", 0.1701, 0.17, 0.5704], ["N", 0.3324, 0.5016, 0.5699], ["N", 0.5035, 0.8329, 0.5703], ["N", 0.5059, 0.3355, 0.5705], ["N", 0.6702, 0.6653, 0.5706], ["N", 0.8343, 0.9987, 0.5727], ["N", 0.6708, 0.1678, 0.5713], ["N", 0.8381, 0.5023, 0.5721], ["N", 0.9979, 0.8358, 0.5711], ["N", 0.0027, 0.3336, 0.5708], ["Ga", 0.1659, 0.6663, 0.5307], ["Ga", 0.3329, 0.9984, 0.5316], ["Ga", 0.1663, 0.1669, 0.5303], ["Ga", 0.3322, 0.5002, 0.5298], ["Ga", 0.5006, 0.8332, 0.5304], ["Ga", 0.5015, 0.3333, 0.53], ["Ga", 0.6685, 0.6675, 0.5303], ["Ga", 0.8337, 0.0003, 0.5315], ["Ga", 0.6679, 0.1668, 0.531], ["Ga", 0.8345, 0.5008, 0.5314], ["Ga", 0.9992, 0.8334, 0.5309], ["Ga", 0.9999, 0.3335, 0.5308], ["N", 0.0, 0.5, 0.5172], ["N", 0.1667, 0.8333, 0.5172], ["N", 0.0, 0.0, 0.5172], ["N", 0.1667, 0.3333, 0.5172], ["N", 0.3333, 0.6667, 0.5172], ["N", 0.3333, 0.1667, 0.5172], ["N", 0.5, 0.5, 0.5172], ["N", 0.6667, 0.8333, 0.5172], ["N", 0.5, 0.0, 0.5172], ["N", 0.6667, 0.3333, 0.5172], ["N", 0.8333, 0.6667, 0.5172], ["N", 0.8333, 0.1667, 0.5172], ["Ga", 0.0, 0.5, 0.4765], ["Ga", 0.1667, 0.8333, 0.4765], ["Ga", 0.0, 0.0, 0.4765], ["Ga", 0.1667, 0.3333, 0.4765], ["Ga", 0.3333, 0.6667, 0.4765], ["Ga", 0.3333, 0.1667, 0.4765], ["Ga", 0.5, 0.5, 0.4765], ["Ga", 0.6667, 0.8333, 0.4765], ["Ga", 0.5, 0.0, 0.4765], ["Ga", 0.6667, 0.3333, 0.4765], ["Ga", 0.8333, 0.6667, 0.4765], ["Ga", 0.8333, 0.1667, 0.4765], ["N", 0.1667, 0.6667, 0.4631], ["N", 0.3333, 1.0, 0.4631], ["N", 0.1667, 0.1667, 0.4631], ["N", 0.3333, 0.5, 0.4631], ["N", 0.5, 0.8333, 0.4631], ["N", 0.5, 0.3333, 0.4631], ["N", 0.6667, 0.6667, 0.4631], ["N", 0.8333, 1.0, 0.4631], ["N", 0.6667, 0.1667, 0.4631], ["N", 0.8333, 0.5, 0.4631], ["N", 0.0, 0.8333, 0.4631], ["N", 1.0, 0.3333, 0.4631], ["Ga", 0.1667, 0.6667, 0.4223], ["Ga", 0.3333, 1.0, 0.4223], ["Ga", 0.1667, 0.1667, 0.4223], ["Ga", 0.3333, 0.5, 0.4223], ["Ga", 0.5, 0.8333, 0.4223], ["Ga", 0.5, 0.3333, 0.4223], ["Ga", 0.6667, 0.6667, 0.4223], ["Ga", 0.8333, 1.0, 0.4223], ["Ga", 0.6667, 0.1667, 0.4223], ["Ga", 0.8333, 0.5, 0.4223], ["Ga", 0.0, 0.8333, 0.4223], ["Ga", 1.0, 0.3333, 0.4223], ["N", 0.0, 0.5, 0.409], ["N", 0.1667, 0.8333, 0.409], ["N", 0.0, 0.0, 0.409], ["N", 0.1667, 0.3333, 0.409], ["N", 0.3333, 0.6667, 0.409], ["N", 0.3333, 0.1667, 0.409], ["N", 0.5, 0.5, 0.409], ["N", 0.6667, 0.8333, 0.409], ["N", 0.5, 0.0, 0.409], ["N", 0.6667, 0.3333, 0.409], ["N", 0.8333, 0.6667, 0.409], ["N", 0.8333, 0.1667, 0.409], ["Ga", 0.0, 0.5, 0.3682], ["Ga", 0.1667, 0.8333, 0.3682], ["Ga", 0.0, 0.0, 0.3682], ["Ga", 0.1667, 0.3333, 0.3682], ["Ga", 0.3333, 0.6667, 0.3682], ["Ga", 0.3333, 0.1667, 0.3682], ["Ga", 0.5, 0.5, 0.3682], ["Ga", 0.6667, 0.8333, 0.3682], ["Ga", 0.5, 0.0, 0.3682], ["Ga", 0.6667, 0.3333, 0.3682], ["Ga", 0.8333, 0.6667, 0.3682], ["Ga", 0.8333, 0.1667, 0.3682], ["N", 0.1667, 0.6667, 0.3549], ["N", 0.3333, 1.0, 0.3549], ["N", 0.1667, 0.1667, 0.3549], ["N", 0.3333, 0.5, 0.3549], ["N", 0.5, 0.8333, 0.3549], ["N", 0.5, 0.3333, 0.3549], ["N", 0.6667, 0.6667, 0.3549], ["N", 0.8333, 1.0, 0.3549], ["N", 0.6667, 0.1667, 0.3549], ["N", 0.8333, 0.5, 0.3549], ["N", 0.0, 0.8333, 0.3549], ["N", 1.0, 0.3333, 0.3549], ["H", 0.3333, 1.0, 0.3336], ["H", 0.1667, 0.1667, 0.3336], ["H", 0.3333, 0.5, 0.3336], ["H", 0.5, 0.8333, 0.3336], ["H", 0.6667, 0.6667, 0.3336], ["H", 0.6667, 0.1667, 0.3336], ["H", 0.8333, 0.5, 0.3336], ["H", 0.0, 0.8333, 0.3336], ["H", 1.0, 0.3333, 0.3336], ["Ga", 0.0068, 0.5004, 0.9992], ["Ga", 0.1662, 0.83, 0.0012], ["Ga", 0.9999, 0.9992, 0.9994], ["Ga", 0.1695, 0.3327, 0.0014], ["Ga", 0.3328, 0.6675, 0.9985], ["Ga", 0.3324, 0.1639, 0.9996], ["Ga", 0.4962, 0.4994, 0.0018], ["Ga", 0.6665, 0.8287, 0.9991], ["Ga", 0.5043, 0.0002, 0.0017], ["Ga", 0.6649, 0.3297, 0.9986], ["Ga", 0.8345, 0.6642, 0.0004], ["Ga", 0.8328, 0.168, 0.9985], ["N", 0.1695, 0.6668, 0.0143], ["N", 0.335, 0.0, 0.0139], ["N", 0.1663, 0.1618, 0.0138], ["N", 0.3317, 0.5033, 0.0144], ["N", 0.5037, 0.8311, 0.013], ["N", 0.4989, 0.3317, 0.0128], ["N", 0.6668, 0.6651, 0.0131], ["N", 0.8298, 0.9977, 0.0119], ["N", 0.6684, 0.1672, 0.014], ["N", 0.8354, 0.4963, 0.0122], ["N", 0.9995, 0.8326, 0.0134], ["N", 0.0012, 0.3303, 0.0131], ["Ga", 0.1674, 0.6664, 0.0541], ["Ga", 0.3335, 0.0002, 0.0541], ["Ga", 0.1668, 0.1656, 0.0541], ["Ga", 0.3327, 0.5011, 0.0543], ["Ga", 0.5003, 0.8324, 0.0537], ["Ga", 0.4999, 0.3324, 0.0537], ["Ga", 0.6669, 0.6671, 0.054], ["Ga", 0.8326, 0.0, 0.0532], ["Ga", 0.6674, 0.1671, 0.054], ["Ga", 0.8339, 0.499, 0.0533], ["Ga", 0.0003, 0.8337, 0.0539], ["Ga", 1.0, 0.3329, 0.0536], ["N", 0.0, 0.5, 0.0675], ["N", 0.1667, 0.8333, 0.0675], ["N", 0.0, 0.0, 0.0675], ["N", 0.1667, 0.3333, 0.0675], ["N", 0.3333, 0.6667, 0.0675], ["N", 0.3333, 0.1667, 0.0675], ["N", 0.5, 0.5, 0.0675], ["N", 0.6667, 0.8333, 0.0675], ["N", 0.5, 0.0, 0.0675], ["N", 0.6667, 0.3333, 0.0675], ["N", 0.8333, 0.6667, 0.0675], ["N", 0.8333, 0.1667, 0.0675], ["Ga", 0.0, 0.5, 0.1082], ["Ga", 0.1667, 0.8333, 0.1082], ["Ga", 0.0, 0.0, 0.1082], ["Ga", 0.1667, 0.3333, 0.1082], ["Ga", 0.3333, 0.6667, 0.1082], ["Ga", 0.3333, 0.1667, 0.1082], ["Ga", 0.5, 0.5, 0.1082], ["Ga", 0.6667, 0.8333, 0.1082], ["Ga", 0.5, 0.0, 0.1082], ["Ga", 0.6667, 0.3333, 0.1082], ["Ga", 0.8333, 0.6667, 0.1082], ["Ga", 0.8333, 0.1667, 0.1082], ["N", 0.1667, 0.6667, 0.1216], ["N", 0.3333, 1.0, 0.1216], ["N", 0.1667, 0.1667, 0.1216], ["N", 0.3333, 0.5, 0.1216], ["N", 0.5, 0.8333, 0.1216], ["N", 0.5, 0.3333, 0.1216], ["N", 0.6667, 0.6667, 0.1216], ["N", 0.8333, 1.0, 0.1216], ["N", 0.6667, 0.1667, 0.1216], ["N", 0.8333, 0.5, 0.1216], ["N", 0.0, 0.8333, 0.1216], ["N", 1.0, 0.3333, 0.1216], ["Ga", 0.1667, 0.6667, 0.1624], ["Ga", 0.3333, 1.0, 0.1624], ["Ga", 0.1667, 0.1667, 0.1624], ["Ga", 0.3333, 0.5, 0.1624], ["Ga", 0.5, 0.8333, 0.1624], ["Ga", 0.5, 0.3333, 0.1624], ["Ga", 0.6667, 0.6667, 0.1624], ["Ga", 0.8333, 1.0, 0.1624], ["Ga", 0.6667, 0.1667, 0.1624], ["Ga", 0.8333, 0.5, 0.1624], ["Ga", 0.0, 0.8333, 0.1624], ["Ga", 1.0, 0.3333, 0.1624], ["N", 0.0, 0.5, 0.1757], ["N", 0.1667, 0.8333, 0.1757], ["N", 0.0, 0.0, 0.1757], ["N", 0.1667, 0.3333, 0.1757], ["N", 0.3333, 0.6667, 0.1757], ["N", 0.3333, 0.1667, 0.1757], ["N", 0.5, 0.5, 0.1757], ["N", 0.6667, 0.8333, 0.1757], ["N", 0.5, 0.0, 0.1757], ["N", 0.6667, 0.3333, 0.1757], ["N", 0.8333, 0.6667, 0.1757], ["N", 0.8333, 0.1667, 0.1757], ["Ga", 0.0, 0.5, 0.2165], ["Ga", 0.1667, 0.8333, 0.2165], ["Ga", 0.0, 0.0, 0.2165], ["Ga", 0.1667, 0.3333, 0.2165], ["Ga", 0.3333, 0.6667, 0.2165], ["Ga", 0.3333, 0.1667, 0.2165], ["Ga", 0.5, 0.5, 0.2165], ["Ga", 0.6667, 0.8333, 0.2165], ["Ga", 0.5, 0.0, 0.2165], ["Ga", 0.6667, 0.3333, 0.2165], ["Ga", 0.8333, 0.6667, 0.2165], ["Ga", 0.8333, 0.1667, 0.2165], ["N", 0.1667, 0.6667, 0.2298], ["N", 0.3333, 1.0, 0.2298], ["N", 0.1667, 0.1667, 0.2298], ["N", 0.3333, 0.5, 0.2298], ["N", 0.5, 0.8333, 0.2298], ["N", 0.5, 0.3333, 0.2298], ["N", 0.6667, 0.6667, 0.2298], ["N", 0.8333, 1.0, 0.2298], ["N", 0.6667, 0.1667, 0.2298], ["N", 0.8333, 0.5, 0.2298], ["N", 0.0, 0.8333, 0.2298], ["N", 1.0, 0.3333, 0.2298], ["H", 0.3333, 1.0, 0.2511], ["H", 0.1667, 0.1667, 0.2511], ["H", 0.3333, 0.5, 0.2511], ["H", 0.5, 0.8333, 0.2511], ["H", 0.6667, 0.6667, 0.2511], ["H", 0.6667, 0.1667, 0.2511], ["H", 0.8333, 0.5, 0.2511], ["H", 0.0, 0.8333, 0.2511], ["H", 1.0, 0.3333, 0.2511], ["Ge", 0.0676, 0.7942, 0.6528], ["O", 0.9359, 0.3274, 0.8766], ["Ge", 0.4888, 0.746, 0.9365], ["O", 0.2455, 0.6193, 0.8105], ["Ge", 0.1966, 0.0939, 0.6417], ["O", 0.8289, 0.208, 0.7192], ["O", 0.0842, 0.6827, 0.6761], ["B", 0.4178, 0.3161, 0.8271], ["O", 0.87, 0.4211, 0.9252], ["O", 0.7553, 0.4522, 0.7658], ["O", 0.5104, 0.1535, 0.667], ["O", 0.0416, 0.5969, 0.79], ["Ge", 0.3174, 0.1544, 0.923], ["Ge", 0.749, 0.2635, 0.9413], ["Ge", 0.3634, 0.682, 0.7832], ["Ge", 0.0353, 0.263, 0.894], ["Ge", 0.1222, 0.6473, 0.709], ["O", 0.8692, 0.836, 0.9149], ["Ge", 0.4892, 0.4868, 0.9064], ["O", 0.5023, 0.8739, 0.9122], ["O", 0.5582, 0.4306, 0.6575], ["O", 0.383, 0.1936, 0.8416], ["O", 0.915, 0.1021, 0.9082], ["O", 0.3433, 0.2191, 0.6208], ["O", 0.8289, 0.1904, 0.9608], ["O", 0.1155, 0.6261, 0.9034], ["O", 0.0199, 0.4813, 0.6231], ["O", 0.6768, 0.1686, 0.9094], ["O", 0.5501, 0.4005, 0.8179], ["O", 0.8217, 0.7418, 0.7242], ["O", 0.8299, 0.6592, 0.9628], ["O", 0.0498, 0.9284, 0.7351], ["Ge", 0.7237, 0.0275, 0.7201], ["O", 0.5189, 0.0574, 0.8668], ["Ge", 0.2876, 0.4034, 0.8563], ["O", 0.6347, 0.7813, 0.6234], ["O", 0.274, 0.632, 0.7057], ["O", 0.9201, 0.7513, 0.769], ["Ge", 0.7543, 0.7068, 0.9377], ["O", 0.7433, 0.3129, 0.8047], ["B", 0.6878, 0.326, 0.7794], ["O", 0.663, 0.5613, 0.9154], ["O", 0.4519, 0.4481, 0.8711], ["Ge", 0.4641, 0.8819, 0.8772], ["O", 0.9429, 0.8327, 0.6684], ["O", 0.0815, 0.5236, 0.9645], ["O", 0.1543, 0.7551, 0.7383], ["O", 0.7927, 0.9562, 0.6962], ["O", 0.243, 0.227, 0.6666], ["O", 0.466, 0.4937, 0.9641], ["Ge", 0.7569, 0.2081, 0.8769], ["Ge", 0.8956, 0.3473, 0.6955], ["O", 0.7735, 0.3796, 0.6791], ["Ge", 0.6353, 0.6113, 0.6389], ["O", 0.3338, 0.1257, 0.9601], ["O", 0.5512, 0.9897, 0.6216], ["O", 0.1229, 0.391, 0.919], ["B", 0.1131, 0.6012, 0.8136], ["Ge", 0.0493, 0.4941, 0.9295], ["O", 0.8217, 0.5879, 0.8199], ["O", 0.2223, 0.9577, 0.6516], ["O", 0.4416, 0.866, 0.7763], ["O", 0.2836, 0.5801, 0.7537], ["Ge", 0.4991, 0.8244, 0.6337], ["B", 0.6736, 0.9734, 0.8389], ["O", 0.1851, 0.3515, 0.6238], ["O", 0.0432, 0.0217, 0.6228], ["O", 0.6512, 0.6854, 0.6748], ["Ge", 0.2123, 0.9352, 0.7352], ["O", 0.8865, 0.18, 0.623], ["Ge", 0.4866, 0.1936, 0.8687], ["O", 0.3592, 0.6972, 0.9605], ["Ge", 0.474, 0.0837, 0.6999], ["B", 0.3433, 0.6187, 0.7283], ["O", 0.0137, 0.3353, 0.673], ["Ge", 0.3389, 0.9572, 0.9505], ["Ge", 0.8848, 0.5969, 0.7852], ["O", 0.9848, 0.486, 0.7189], ["O", 0.4448, 0.6155, 0.9117], ["Ge", 0.1698, 0.6257, 0.8694], ["O", 0.7054, 0.9815, 0.8111], ["O", 0.3332, 0.0003, 0.9159], ["O", 0.2168, 0.3175, 0.9658], ["O", 0.6396, 0.3, 0.961], ["O", 0.5542, 0.9904, 0.7121], ["O", 0.1808, 0.832, 0.9633], ["O", 0.3395, 0.6978, 0.621], ["Ge", 0.0182, 0.3362, 0.6365], ["O", 0.0552, 0.7432, 0.6184], ["O", 0.5105, 0.212, 0.7254], ["Ge", 0.3476, 0.3748, 0.6445], ["O", 0.5332, 0.7041, 0.7883], ["O", 0.4731, 0.5097, 0.6193], ["O", 0.0588, 0.5863, 0.8401], ["O", 0.4942, 0.8125, 0.6701], ["O", 0.6822, 0.313, 0.622], ["O", 0.3203, 0.3573, 0.8232], ["Ge", 0.8168, 0.8133, 0.6918], ["Ge", 0.6128, 0.8886, 0.7819], ["O", 0.6507, 0.7829, 0.9545], ["O", 0.4646, 0.255, 0.8999], ["O", 0.7635, 0.09, 0.854], ["O", 0.7841, 0.6343, 0.6238], ["O", 0.4765, 0.6473, 0.7212], ["O", 0.5605, 0.2159, 0.7731], ["O", 0.1467, 0.2523, 0.8696], ["O", 0.3623, 0.5071, 0.6677], ["O", 0.2657, 0.5421, 0.8639], ["O", 0.7259, 0.9628, 0.7535], ["B", 0.342, 0.3906, 0.9544], ["O", 0.3542, 0.3455, 0.9271], ["Ge", 0.4716, 0.6592, 0.6847], ["Ge", 0.6352, 0.3213, 0.6553], ["Ge", 0.9791, 0.0074, 0.9268], ["O", 0.6779, 0.3193, 0.8607], ["O", 0.3322, 0.0594, 0.7585], ["O", 0.4977, 0.9885, 0.9633], ["Ge", 0.708, 0.4132, 0.828], ["B", 0.9303, 0.8058, 0.7428], ["O", 0.9728, 0.0009, 0.9623], ["B", 0.4668, 0.1636, 0.7518], ["O", 0.2941, 0.8021, 0.8653], ["O", 0.1464, 0.0889, 0.9122], ["O", 0.5646, 0.8577, 0.8512], ["O", 0.2941, 0.9685, 0.7028]]}, "structure_after_r2scan": {"lattice_angstrom": [[9.567, 5.524, 0.0], [-9.567, 5.524, 0.0], [0.0, 0.0, 47.986]], "sites_fractional": [["Ga", 0.0013, 0.501, 0.5857], ["Ga", 0.1581, 0.8261, 0.5858], ["Ga", 0.0019, 0.001, 0.5853], ["Ga", 0.1671, 0.3345, 0.5819], ["Ga", 0.3321, 0.6673, 0.5837], ["Ga", 0.3351, 0.1717, 0.5836], ["Ga", 0.5002, 0.5014, 0.5825], ["Ga", 0.6665, 0.8314, 0.584], ["Ga", 0.502, 0.9989, 0.5849], ["Ga", 0.6696, 0.3311, 0.5847], ["Ga", 0.8313, 0.664, 0.5854], ["Ga", 0.835, 0.1662, 0.5857], ["N", 0.1654, 0.666, 0.571], ["N", 0.3299, 0.9986, 0.5737], ["N", 0.167, 0.1676, 0.5706], ["N", 0.3342, 0.5005, 0.5706], ["N", 0.5005, 0.833, 0.5701], ["N", 0.5037, 0.335, 0.5713], ["N", 0.6667, 0.6653, 0.5708], ["N", 0.8345, 0.9991, 0.5722], ["N", 0.6684, 0.1646, 0.5712], ["N", 0.8346, 0.4996, 0.5719], ["N", 0.9955, 0.8319, 0.5715], ["N", 0.0003, 0.3336, 0.5708], ["Ga", 0.166, 0.6663, 0.5307], ["Ga", 0.3326, 0.9988, 0.5315], ["Ga", 0.1661, 0.1663, 0.5302], ["Ga", 0.3335, 0.5006, 0.53], ["Ga", 0.5003, 0.8334, 0.5303], ["Ga", 0.5011, 0.3336, 0.5304], ["Ga", 0.6674, 0.6671, 0.5304], ["Ga", 0.8336, 0.0002, 0.5312], ["Ga", 0.6673, 0.1662, 0.5308], ["Ga", 0.834, 0.5003, 0.5311], ["Ga", 0.9991, 0.8331, 0.531], ["Ga", 0.9993, 0.3335, 0.5305], ["N", 0.0, 0.5, 0.5172], ["N", 0.1667, 0.8333, 0.5172], ["N", 0.0, 0.0, 0.5172], ["N", 0.1667, 0.3333, 0.5172], ["N", 0.3333, 0.6667, 0.5172], ["N", 0.3333, 0.1667, 0.5172], ["N", 0.5, 0.5, 0.5172], ["N", 0.6667, 0.8333, 0.5172], ["N", 0.5, 0.0, 0.5172], ["N", 0.6667, 0.3333, 0.5172], ["N", 0.8333, 0.6667, 0.5172], ["N", 0.8333, 0.1667, 0.5172], ["Ga", 0.0, 0.5, 0.4765], ["Ga", 0.1667, 0.8333, 0.4765], ["Ga", 0.0, 0.0, 0.4765], ["Ga", 0.1667, 0.3333, 0.4765], ["Ga", 0.3333, 0.6667, 0.4765], ["Ga", 0.3333, 0.1667, 0.4765], ["Ga", 0.5, 0.5, 0.4765], ["Ga", 0.6667, 0.8333, 0.4765], ["Ga", 0.5, 0.0, 0.4765], ["Ga", 0.6667, 0.3333, 0.4765], ["Ga", 0.8333, 0.6667, 0.4765], ["Ga", 0.8333, 0.1667, 0.4765], ["N", 0.1667, 0.6667, 0.4631], ["N", 0.3333, 1.0, 0.4631], ["N", 0.1667, 0.1667, 0.4631], ["N", 0.3333, 0.5, 0.4631], ["N", 0.5, 0.8333, 0.4631], ["N", 0.5, 0.3333, 0.4631], ["N", 0.6667, 0.6667, 0.4631], ["N", 0.8333, 1.0, 0.4631], ["N", 0.6667, 0.1667, 0.4631], ["N", 0.8333, 0.5, 0.4631], ["N", 0.0, 0.8333, 0.4631], ["N", 1.0, 0.3333, 0.4631], ["Ga", 0.1667, 0.6667, 0.4223], ["Ga", 0.3333, 1.0, 0.4223], ["Ga", 0.1667, 0.1667, 0.4223], ["Ga", 0.3333, 0.5, 0.4223], ["Ga", 0.5, 0.8333, 0.4223], ["Ga", 0.5, 0.3333, 0.4223], ["Ga", 0.6667, 0.6667, 0.4223], ["Ga", 0.8333, 1.0, 0.4223], ["Ga", 0.6667, 0.1667, 0.4223], ["Ga", 0.8333, 0.5, 0.4223], ["Ga", 0.0, 0.8333, 0.4223], ["Ga", 1.0, 0.3333, 0.4223], ["N", 0.0, 0.5, 0.409], ["N", 0.1667, 0.8333, 0.409], ["N", 0.0, 0.0, 0.409], ["N", 0.1667, 0.3333, 0.409], ["N", 0.3333, 0.6667, 0.409], ["N", 0.3333, 0.1667, 0.409], ["N", 0.5, 0.5, 0.409], ["N", 0.6667, 0.8333, 0.409], ["N", 0.5, 0.0, 0.409], ["N", 0.6667, 0.3333, 0.409], ["N", 0.8333, 0.6667, 0.409], ["N", 0.8333, 0.1667, 0.409], ["Ga", 0.0, 0.5, 0.3682], ["Ga", 0.1667, 0.8333, 0.3682], ["Ga", 0.0, 0.0, 0.3682], ["Ga", 0.1667, 0.3333, 0.3682], ["Ga", 0.3333, 0.6667, 0.3682], ["Ga", 0.3333, 0.1667, 0.3682], ["Ga", 0.5, 0.5, 0.3682], ["Ga", 0.6667, 0.8333, 0.3682], ["Ga", 0.5, 0.0, 0.3682], ["Ga", 0.6667, 0.3333, 0.3682], ["Ga", 0.8333, 0.6667, 0.3682], ["Ga", 0.8333, 0.1667, 0.3682], ["N", 0.1667, 0.6667, 0.3549], ["N", 0.3333, 1.0, 0.3549], ["N", 0.1667, 0.1667, 0.3549], ["N", 0.3333, 0.5, 0.3549], ["N", 0.5, 0.8333, 0.3549], ["N", 0.5, 0.3333, 0.3549], ["N", 0.6667, 0.6667, 0.3549], ["N", 0.8333, 1.0, 0.3549], ["N", 0.6667, 0.1667, 0.3549], ["N", 0.8333, 0.5, 0.3549], ["N", 0.0, 0.8333, 0.3549], ["N", 1.0, 0.3333, 0.3549], ["H", 0.3333, 1.0, 0.3336], ["H", 0.1667, 0.1667, 0.3336], ["H", 0.3333, 0.5, 0.3336], ["H", 0.5, 0.8333, 0.3336], ["H", 0.6667, 0.6667, 0.3336], ["H", 0.6667, 0.1667, 0.3336], ["H", 0.8333, 0.5, 0.3336], ["H", 0.0, 0.8333, 0.3336], ["H", 1.0, 0.3333, 0.3336], ["Ga", 0.0056, 0.5034, 0.9997], ["Ga", 0.1656, 0.8322, 0.0009], ["Ga", 0.9991, 0.0016, 0.9996], ["Ga", 0.1687, 0.3347, 0.0019], ["Ga", 0.3328, 0.6698, 0.9992], ["Ga", 0.3321, 0.1669, 0.0003], ["Ga", 0.4961, 0.502, 0.0021], ["Ga", 0.6664, 0.8318, 0.9994], ["Ga", 0.5029, 0.002, 0.0018], ["Ga", 0.6638, 0.3317, 0.9991], ["Ga", 0.8343, 0.6673, 0.0006], ["Ga", 0.8321, 0.1705, 0.9986], ["N", 0.1694, 0.6696, 0.0143], ["N", 0.3343, 0.0022, 0.0138], ["N", 0.166, 0.1644, 0.0138], ["N", 0.3317, 0.5054, 0.0148], ["N", 0.5032, 0.8338, 0.0131], ["N", 0.4985, 0.3343, 0.013], ["N", 0.6665, 0.6676, 0.0132], ["N", 0.8299, 0.0008, 0.0122], ["N", 0.6675, 0.1689, 0.014], ["N", 0.8342, 0.499, 0.0123], ["N", 1.0, 0.8355, 0.0133], ["N", 0.0006, 0.3334, 0.013], ["Ga", 0.1675, 0.667, 0.0543], ["Ga", 0.3333, 0.0003, 0.0542], ["Ga", 0.1666, 0.1659, 0.0542], ["Ga", 0.3327, 0.5013, 0.0546], ["Ga", 0.5004, 0.8328, 0.0539], ["Ga", 0.4999, 0.3329, 0.0539], ["Ga", 0.6669, 0.6673, 0.0542], ["Ga", 0.8325, 0.0004, 0.0534], ["Ga", 0.6672, 0.1672, 0.0541], ["Ga", 0.8337, 0.4995, 0.0535], ["Ga", 0.0005, 0.8341, 0.0539], ["Ga", 0.9998, 0.3333, 0.0537], ["N", 0.0, 0.5, 0.0675], ["N", 0.1667, 0.8333, 0.0675], ["N", 0.0, 0.0, 0.0675], ["N", 0.1667, 0.3333, 0.0675], ["N", 0.3333, 0.6667, 0.0675], ["N", 0.3333, 0.1667, 0.0675], ["N", 0.5, 0.5, 0.0675], ["N", 0.6667, 0.8333, 0.0675], ["N", 0.5, 0.0, 0.0675], ["N", 0.6667, 0.3333, 0.0675], ["N", 0.8333, 0.6667, 0.0675], ["N", 0.8333, 0.1667, 0.0675], ["Ga", 0.0, 0.5, 0.1082], ["Ga", 0.1667, 0.8333, 0.1082], ["Ga", 0.0, 0.0, 0.1082], ["Ga", 0.1667, 0.3333, 0.1082], ["Ga", 0.3333, 0.6667, 0.1082], ["Ga", 0.3333, 0.1667, 0.1082], ["Ga", 0.5, 0.5, 0.1082], ["Ga", 0.6667, 0.8333, 0.1082], ["Ga", 0.5, 0.0, 0.1082], ["Ga", 0.6667, 0.3333, 0.1082], ["Ga", 0.8333, 0.6667, 0.1082], ["Ga", 0.8333, 0.1667, 0.1082], ["N", 0.1667, 0.6667, 0.1216], ["N", 0.3333, 1.0, 0.1216], ["N", 0.1667, 0.1667, 0.1216], ["N", 0.3333, 0.5, 0.1216], ["N", 0.5, 0.8333, 0.1216], ["N", 0.5, 0.3333, 0.1216], ["N", 0.6667, 0.6667, 0.1216], ["N", 0.8333, 1.0, 0.1216], ["N", 0.6667, 0.1667, 0.1216], ["N", 0.8333, 0.5, 0.1216], ["N", 0.0, 0.8333, 0.1216], ["N", 1.0, 0.3333, 0.1216], ["Ga", 0.1667, 0.6667, 0.1624], ["Ga", 0.3333, 1.0, 0.1624], ["Ga", 0.1667, 0.1667, 0.1624], ["Ga", 0.3333, 0.5, 0.1624], ["Ga", 0.5, 0.8333, 0.1624], ["Ga", 0.5, 0.3333, 0.1624], ["Ga", 0.6667, 0.6667, 0.1624], ["Ga", 0.8333, 1.0, 0.1624], ["Ga", 0.6667, 0.1667, 0.1624], ["Ga", 0.8333, 0.5, 0.1624], ["Ga", 0.0, 0.8333, 0.1624], ["Ga", 1.0, 0.3333, 0.1624], ["N", 0.0, 0.5, 0.1757], ["N", 0.1667, 0.8333, 0.1757], ["N", 0.0, 0.0, 0.1757], ["N", 0.1667, 0.3333, 0.1757], ["N", 0.3333, 0.6667, 0.1757], ["N", 0.3333, 0.1667, 0.1757], ["N", 0.5, 0.5, 0.1757], ["N", 0.6667, 0.8333, 0.1757], ["N", 0.5, 0.0, 0.1757], ["N", 0.6667, 0.3333, 0.1757], ["N", 0.8333, 0.6667, 0.1757], ["N", 0.8333, 0.1667, 0.1757], ["Ga", 0.0, 0.5, 0.2165], ["Ga", 0.1667, 0.8333, 0.2165], ["Ga", 0.0, 0.0, 0.2165], ["Ga", 0.1667, 0.3333, 0.2165], ["Ga", 0.3333, 0.6667, 0.2165], ["Ga", 0.3333, 0.1667, 0.2165], ["Ga", 0.5, 0.5, 0.2165], ["Ga", 0.6667, 0.8333, 0.2165], ["Ga", 0.5, 0.0, 0.2165], ["Ga", 0.6667, 0.3333, 0.2165], ["Ga", 0.8333, 0.6667, 0.2165], ["Ga", 0.8333, 0.1667, 0.2165], ["N", 0.1667, 0.6667, 0.2298], ["N", 0.3333, 1.0, 0.2298], ["N", 0.1667, 0.1667, 0.2298], ["N", 0.3333, 0.5, 0.2298], ["N", 0.5, 0.8333, 0.2298], ["N", 0.5, 0.3333, 0.2298], ["N", 0.6667, 0.6667, 0.2298], ["N", 0.8333, 1.0, 0.2298], ["N", 0.6667, 0.1667, 0.2298], ["N", 0.8333, 0.5, 0.2298], ["N", 0.0, 0.8333, 0.2298], ["N", 1.0, 0.3333, 0.2298], ["H", 0.3333, 1.0, 0.2511], ["H", 0.1667, 0.1667, 0.2511], ["H", 0.3333, 0.5, 0.2511], ["H", 0.5, 0.8333, 0.2511], ["H", 0.6667, 0.6667, 0.2511], ["H", 0.6667, 0.1667, 0.2511], ["H", 0.8333, 0.5, 0.2511], ["H", 0.0, 0.8333, 0.2511], ["H", 1.0, 0.3333, 0.2511], ["Ge", 0.077, 0.7896, 0.6548], ["O", 0.9446, 0.3442, 0.8764], ["Ge", 0.4865, 0.757, 0.9375], ["O", 0.2573, 0.6228, 0.8114], ["Ge", 0.1834, 0.0874, 0.6427], ["O", 0.867, 0.194, 0.7213], ["O", 0.1, 0.6768, 0.6768], ["B", 0.4264, 0.3387, 0.8286], ["O", 0.8637, 0.4225, 0.9238], ["O", 0.7605, 0.4378, 0.7669], ["O", 0.5074, 0.1309, 0.6684], ["O", 0.0474, 0.5807, 0.79], ["Ge", 0.316, 0.1678, 0.9236], ["Ge", 0.7466, 0.268, 0.9415], ["Ge", 0.3777, 0.6807, 0.7845], ["Ge", 0.0439, 0.2824, 0.8948], ["Ge", 0.1296, 0.6349, 0.7098], ["O", 0.8629, 0.8521, 0.9149], ["Ge", 0.4939, 0.499, 0.9078], ["O", 0.4906, 0.8821, 0.9135], ["O", 0.6023, 0.4235, 0.6653], ["O", 0.3889, 0.2166, 0.8434], ["O", 0.919, 0.1224, 0.9087], ["O", 0.3291, 0.2123, 0.6218], ["O", 0.827, 0.1955, 0.961], ["O", 0.1066, 0.6388, 0.9029], ["O", 0.0032, 0.4773, 0.6235], ["O", 0.6764, 0.1732, 0.9093], ["O", 0.5584, 0.4182, 0.8187], ["O", 0.8212, 0.7218, 0.725], ["O", 0.8377, 0.6797, 0.963], ["O", 0.0545, 0.9075, 0.7329], ["Ge", 0.745, 0.0167, 0.7222], ["O", 0.5118, 0.068, 0.8665], ["Ge", 0.2969, 0.4244, 0.8577], ["O", 0.6385, 0.8011, 0.622], ["O", 0.281, 0.6194, 0.7069], ["O", 0.9316, 0.7394, 0.7686], ["Ge", 0.7553, 0.721, 0.9382], ["O", 0.7332, 0.3052, 0.8078], ["B", 0.6842, 0.3154, 0.7816], ["O", 0.6673, 0.5708, 0.917], ["O", 0.4601, 0.4657, 0.8723], ["Ge", 0.4636, 0.8974, 0.8782], ["O", 0.9285, 0.7918, 0.6686], ["O", 0.0681, 0.5415, 0.964], ["O", 0.1561, 0.7355, 0.7399], ["O", 0.8024, 0.9394, 0.6975], ["O", 0.221, 0.2242, 0.6661], ["O", 0.4651, 0.498, 0.9644], ["Ge", 0.7658, 0.2278, 0.8779], ["Ge", 0.9152, 0.328, 0.697], ["O", 0.7797, 0.3251, 0.6787], ["Ge", 0.643, 0.5672, 0.6439], ["O", 0.3347, 0.1367, 0.9604], ["O", 0.5161, 0.9801, 0.6224], ["O", 0.126, 0.4118, 0.9198], ["B", 0.1225, 0.5996, 0.8138], ["Ge", 0.0434, 0.5084, 0.9293], ["O", 0.8334, 0.5889, 0.8195], ["O", 0.2104, 0.9634, 0.6589], ["O", 0.4571, 0.8637, 0.7767], ["O", 0.3036, 0.5777, 0.755], ["Ge", 0.4969, 0.8219, 0.6329], ["B", 0.6781, 0.9887, 0.8403], ["O", 0.178, 0.3581, 0.6223], ["O", 0.0329, 0.0102, 0.6231], ["O", 0.6495, 0.6761, 0.6741], ["Ge", 0.2178, 0.9159, 0.7359], ["O", 0.8782, 0.1778, 0.6232], ["Ge", 0.4892, 0.2084, 0.8702], ["O", 0.3535, 0.6965, 0.9611], ["Ge", 0.4857, 0.0645, 0.7015], ["B", 0.3587, 0.6158, 0.7292], ["O", 0.0352, 0.3374, 0.6722], ["Ge", 0.3392, 0.9695, 0.9502], ["Ge", 0.8928, 0.5848, 0.7852], ["O", 0.989, 0.474, 0.7189], ["O", 0.4572, 0.6333, 0.9123], ["Ge", 0.1725, 0.6396, 0.87], ["O", 0.7141, 0.9864, 0.8129], ["O", 0.3316, 0.0142, 0.9158], ["O", 0.2129, 0.3278, 0.9657], ["O", 0.6398, 0.3075, 0.9613], ["O", 0.5789, 0.9851, 0.7138], ["O", 0.1814, 0.8431, 0.9629], ["O", 0.3416, 0.6785, 0.6215], ["Ge", 0.0084, 0.3351, 0.6362], ["O", 0.0776, 0.7532, 0.6202], ["O", 0.5155, 0.1914, 0.7268], ["Ge", 0.3201, 0.3695, 0.6437], ["O", 0.5462, 0.7033, 0.7914], ["O", 0.4824, 0.4913, 0.6235], ["O", 0.0677, 0.5929, 0.8398], ["O", 0.489, 0.8069, 0.6697], ["O", 0.6681, 0.2984, 0.6218], ["O", 0.3313, 0.383, 0.8243], ["Ge", 0.8145, 0.7908, 0.6926], ["Ge", 0.6271, 0.8867, 0.784], ["O", 0.6492, 0.7932, 0.9556], ["O", 0.4688, 0.2705, 0.9015], ["O", 0.7645, 0.1124, 0.8534], ["O", 0.7845, 0.6261, 0.623], ["O", 0.4914, 0.6512, 0.7206], ["O", 0.5556, 0.2075, 0.775], ["O", 0.1554, 0.2723, 0.8705], ["O", 0.367, 0.493, 0.6705], ["O", 0.2759, 0.5623, 0.8667], ["O", 0.743, 0.9533, 0.7559], ["B", 0.3388, 0.4002, 0.9546], ["O", 0.3494, 0.3581, 0.9269], ["Ge", 0.4721, 0.6563, 0.684], ["Ge", 0.6421, 0.2923, 0.6566], ["Ge", 0.9772, 0.0219, 0.9272], ["O", 0.6819, 0.3351, 0.8628], ["O", 0.331, 0.0436, 0.7593], ["O", 0.4958, 0.9939, 0.9632], ["Ge", 0.7103, 0.4201, 0.8292], ["B", 0.9356, 0.788, 0.7422], ["O", 0.9729, 0.0138, 0.9626], ["B", 0.4668, 0.1477, 0.7532], ["O", 0.2947, 0.8156, 0.8655], ["O", 0.1447, 0.1014, 0.9125], ["O", 0.5712, 0.8755, 0.8536], ["O", 0.3105, 0.9362, 0.7052]]}, "definitions": "The barrier for holes is the channel's valence edge less the insulator's, and that for electrons is the insulator's conduction edge less the channel's. By our own rule, the glass's valence edge passes over one filled level for every 20 anions, which in oxides usually puts it 0.2 to 0.7 eV under the highest, and with nitrogen can put it further. Its conduction edge passes over up to as many empty levels that are spread over fewer than ten atoms.", "run_times": ["r²SCAN and HSE06 on the channel's crystal (4 atoms): 11 s on 16 vCPUs (Intel Xeon).", "melt, quench and vibrations of the glass with PET-MAD, 6 runs (116 atoms): 2,607 to 2,742 s each on 4 vCPUs (AMD EPYC).", "r²SCAN relaxation of the glass in the DFT code, 6 runs (116 atoms): 144 to 982 s each on 16 vCPUs (AMD EPYC, Intel Xeon).", "levels of the glass in the DFT code, once with HSE06 and twice with dielectric-dependent PBE0, 6 runs (116 atoms): 396 to 903 s each on 16 vCPUs (AMD EPYC, Intel Xeon).", "melt and quench of the insulator on the channel with PET-MAD, 10 runs (293 atoms): 1,197 to 1,933 s each on 16 vCPUs (AMD EPYC).", "r²SCAN relaxation of the stack in the DFT code, 10 runs (383 atoms): 331 to 1,830 s each on 16 vCPUs (AMD EPYC, Intel Xeon)."]}